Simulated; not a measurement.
{"title": "Selective deposition: a molecule's loss from a full layer of AcOH [acetic acid] on bare Co(0001), by heat", "notation": "A star marks what is bound to the surface. Where an atom or a bond is called the face's, it may be the layer's.", "scope": "Only a few sorts of loss were searched, and “the by-product” is whatever leaves the layer. The molecule's going back as it came isn't among them. What a scission leaves on the metal wasn't followed further. No other isomer of what leaves was searched.", "series": [{"series": "Selective deposition: a molecule's loss from a layer of AcOH [acetic acid] on each surface, by heat", "what_changes": "the surface"}, {"series": "Selective deposition: a molecule's loss from a layer of each inhibitor on bare Co(0001), by heat", "what_changes": "the inhibitor"}], "method": {"slab": "The slab was cut from the bulk crystal, with 4 atomic layers. The lowest 2 are held at the bulk's places. Its pattern was then repeated in a wider cell. It carries a layer of C₂H₃O₂ from AcOH, held by O–Co bonds (AcOH → C₂H₃O₂* + ½ H₂), with 10 in the cell, or 6.8 per nm². Learned potentials proposed that packing, and it's full by our own criterion. For each sort of loss up to three molecules were tried, from the half that the potential finds better held (or the nearest pairs, for a disulfide), and the easiest is given. A weaker one may go sooner, and the last ones later. For this record DFT relaxed all but the 56 held atoms of the slab's 182 (Co₁₁₂C₂₀H₃₀O₂₀), in a periodic cell of 13.03 by 13.03 Å at 120° (1.47 nm²) that is 27.5 Å high.", "dft": "Plane-wave PAW DFT in our DFT code, with a cutoff of 540 eV (around which the plane waves fade out), a 2×2 mesh of k-points shifted from Γ by 0.5 and 0.5 of a step, Gaussian smearing of 0.2 eV and a dipole correction. Each gas is one molecule in a box, at the same cutoff. Structures were converged on r²SCAN+rVV10's own forces, to 0.03 eV/Å unless a doubt says otherwise, by our optimiser, in which a learned potential only chooses the next point. Each energy is then a single point with a search for lower electronic states, magnetic ones included. That search keeps the slab's magnetic order.", "search_for_reactions": "The sorts of reaction were chosen by rule, from the molecule's groups and the face's sites. Each was searched with the potential PET-MAD (PET-MAD-S 1.6, learned from r²SCAN without spin), with D3(BJ) added, from many conformers at a few sites of each kind, by climbing from half-made bonds and by driving them. DFT followed the likeliest paths of the likeliest sorts, going by their tops and by how firmly their products are held. A product is its own path's, and a lower one may lie at another site. A saddle has a negative curvature in DFT, and was followed down on both sides. No barrier was searched for between the layer and a path's own start. A lower path, or another reaction altogether, may exist.", "warnings": "The optimiser's points go through the program's interface for dynamics, which can warn of a trajectory's energy whenever the search jumps to an unrelated structure. A real change of electronic state at a given structure shows against its single point, and is then listed as a doubt.", "states": "All of these are r²SCAN+rVV10's, unless a key names another method. An atom's number is its place in the cell, and a bonded neighbour is any atom within about 1.3 times the sum of the covalent radii, which at a saddle can be a mere contact. Energies count from the surface before the step, with any arriving gas far away. An imaginary wavenumber is from DFT's curvature along a direction that the optimiser's model gave, so its size is a lower limit. Atoms' moments are Hirshfeld's. Where a molecule has no bound empty level, its LUMO is a state of its box. The dipole is the whole cell's, and is positive where its positive end is on top. Positions are those of the molecule and the atoms that hold it, with the vacuum along +z."}, "known_errors": ["This method's transition states missed our check against measurements: r²SCAN+rVV10 put 18 of 19, mostly of small molecules on silicon and metals, lower against the gas than experiments do, and was off by 0.38 eV on average (76% of their mean size, or 3.7 decades in a rate at 250 °C), and rev-vdW-DF2 by 0.30 eV (59%). A second check judged r²SCAN+rVV10's mean errors by pass marks that we fixed beforehand. Its measurements are mostly of small molecules, and its desorptions mostly of weakly bound ones, near 200 K. The 55 free-energy barriers to desorption from metals were 22% off, mostly too high, which passes, but is no better than guessing one value for all (rev-vdW-DF2 was 30% off, mostly too low, and misses). Without Au and Ag r²SCAN+rVV10's error is 32%, which would miss. The 31 on bare oxides and graphite were 18% off, which passes (rev-vdW-DF2 was 29% off, and misses). The 20 prefactors of desorption were 1.5 decades off, mostly too high, which only just passes, but is no better than guessing one value for all. The 16 free-energy barriers to a first reaction on metals were 26% off, mostly too low, which misses (rev-vdW-DF2 was 26% off, mostly too low, and misses). The 14 free-energy barriers to a layer's decomposition on metals were 51% off, mostly too high, which misses, and is no better than guessing one value for all (rev-vdW-DF2 was 50% off, and misses). The worst was four times too high, in a perfect layer that left its fragments no free site, and 3 more layers gave no value. The 10 chances that a precursor reacts at a collision were 4.2 decades off, too high in 8, which misses, and is no better than guessing one value for all (rev-vdW-DF2 was 4.0 decades off, too high in 8, and misses). About half of those references are our estimates from the dose that saturates a face, whereas the calculation is for its best site. The 12 chances that H₂ or CH₄ reacts at a collision with a metal were 1.6 decades off, too high in 12, which passes (rev-vdW-DF2 was 1.0 decades off, too high in 10, and passes). The 43 full layers' densities were 27% off, which misses. On metals the outcome was right for 42 of 43 molecules that react on heating, and 18 of 27 that leave whole, which misses. Another 5 of its slowest cases hadn't ended. No rate was checked for a precursor of Mo, Ru or Hf, on a native oxide, or for any precursor on a layer.", "Four cases with cobalt's spin, three of them on its oxide, were repeated in VASP as r²SCAN+rVV10 single points. Of their 14 energies, 12 agree within 0.03 eV (by 1% of their mean size, on average). The other two are 0.4 and 1.1 eV higher in VASP (32% and 24%), which kept another spin in the first, and probably another electronic state in the second. Two repeats on the metal didn't finish.", "Outside the rates, energies are electronic ones, extrapolated to no smearing, with no zero-point, thermal or entropy terms and no spin–orbit coupling. They hold for this slab and coverage, and the slab's size wasn't varied for this case.", "The layer is one small, perfect patch, and its neighbours' rearranging adds noise to every energy. A molecule beside a gap, a step or an earlier loss may go much sooner. One that has made further bonds to the face or to its neighbours, which this layer leaves out, may go much later.", "These are calculated steps on ideal slabs, and no forecast of whether or where a film grows, even where the methods agree. A rule that we built on such steps called 22 of 50 published cases of selective deposition rightly (44%), where always saying “no selectivity” gets 25."], "doubts": ["An acid's layer on a metal may also decompose by C–H scission, which wasn't searched, and so may go far sooner than this.", "Some of these results are doubtful; see the notes after them."], "reactions": [{"sort": "C–C scission", "equation": "C₂H₃O₂* → CH₃* + CO₂", "reacting_bonds": {"where_the_path's_search_began": "with the C brought to a Co atom bonded to nine Co and one O, for the second molecule that was tried", "bonds_to_break": ["C128–C127"], "pairs_that_the_search_drew_together": ["C127–Co112"], "bonds_free_to_break_or_stay": ["O129–Co92", "O129–Co112", "O130–Co101"]}, "outcome": "Two saddles were found on the path.", "doubts": ["Some of these results are doubtful; see the notes after them."], "values": [{"quantity": "energy of the highest saddle, from the surface before it", "eV": {"r²SCAN+rVV10": 2.37, "optB88-vdW": 2.32, "rev-vdW-DF2": 2.19, "RPBE": 2.81}}, {"quantity": "reaction energy with all the products on the surface, from the surface before it", "eV": {"r²SCAN+rVV10": 1.44, "optB88-vdW": 1.62, "rev-vdW-DF2": 1.44, "RPBE": 2.15}}, {"quantity": "reaction energy with the by-product in the gas, from the surface before it", "eV": {"r²SCAN+rVV10": 1.48, "optB88-vdW": 1.4, "rev-vdW-DF2": 1.2, "RPBE": 0.51}}, {"quantity": "desorption energy of the by-product, which includes the surface's relaxation afterwards, with no barrier searched for", "eV": {"r²SCAN+rVV10": 0.04, "optB88-vdW": -0.22, "rev-vdW-DF2": -0.24, "RPBE": -1.64}}], "states": [{"state": "the path's start", "is": "a minimum", "energy_eV": 0.08, "lengths_Å": {"C128–C127": 1.5, "C127–Co112": 4.19, "O129–Co92": 2.13, "O129–Co112": 2.12, "O130–Co101": 2.05}, "other_bonds_since_the_reactants": "Co93–O136 and Co111–O116 parted"}, {"state": "saddle 1", "is": "a saddle", "energy_eV": 0.1, "lengths_Å": {"C128–C127": 1.5, "C127–Co112": 4.18, "O129–Co92": 2.12, "O129–Co112": 2.12, "O130–Co101": 2.06}, "imaginary_wavenumber_per_cm": 69, "bonded_neighbours_Å": {"Co92": "O129 2.12, 9 Co at 2.39 to 2.59", "Co101": "O130 2.06, 9 Co at 2.41 to 2.52", "Co112": "O129 2.12, 9 Co at 2.36 to 2.48", "C127": "H133 1.09, H132 1.09, H131 1.09, C128 1.50", "C128": "O130 1.25, O129 1.28, C127 1.50", "O129": "C128 1.28, Co112 2.12, Co92 2.12", "O130": "C128 1.25, Co101 2.06"}, "bader_charges_e": {"Co92": 0.34, "Co101": 0.19, "Co112": 0.17, "C127": 0.02, "C128": 1.68, "O129": -1.24, "O130": -1.23}, "moments_muB": {"cell": 202.79, "Co92": 1.93, "Co101": 1.81, "Co112": 1.83, "C127": 0.0, "C128": -0.01, "O129": 0.04, "O130": 0.02}, "work_function_eV": 2.95, "dipole_e_Å": 1.79, "other_bonds_since_the_reactants": "Co107–O157 formed, and Co93–O136, Co110–O157 and Co111–O116 parted"}, {"state": "intermediate 1", "is": "a minimum", "energy_eV": 0.06, "lengths_Å": {"C128–C127": 1.5, "C127–Co112": 4.16, "O129–Co92": 2.13, "O129–Co112": 2.12, "O130–Co101": 2.07}, "other_bonds_since_the_reactants": "Co107–O157 formed, and Co110–O157 and Co111–O116 parted"}, {"state": "saddle 2", "is": "a saddle", "energy_eV": 2.37, "lengths_Å": {"C128–C127": 1.94, "C127–Co112": 2.18, "O129–Co92": 2.04, "O129–Co112": 2.33, "O130–Co101": 2.11}, "imaginary_wavenumber_per_cm": 468, "bonded_neighbours_Å": {"Co92": "O129 2.04, 9 Co at 2.40 to 2.55", "Co101": "O130 2.11, C128 2.22, 9 Co at 2.39 to 2.53", "Co112": "C128 1.89, C127 2.18, 9 Co at 2.38 to 2.68", "C127": "H133 1.08, H132 1.09, H131 1.10, Co112 2.18", "C128": "O130 1.26, O129 1.29, Co112 1.89, Co101 2.22", "O129": "C128 1.29, Co92 2.04", "O130": "C128 1.26, Co101 2.11"}, "bader_charges_e": {"Co92": 0.35, "Co101": 0.19, "Co112": 0.23, "C127": -0.2, "C128": 1.43, "O129": -1.16, "O130": -1.21}, "moments_muB": {"cell": 202.63, "Co92": 1.92, "Co101": 1.75, "Co112": 1.52, "C127": 0.0, "C128": -0.04, "O129": 0.06, "O130": -0.02}, "work_function_eV": 3.2, "dipole_e_Å": 1.59, "other_bonds_since_the_reactants": "Co107–O157 formed, and Co93–O136, Co110–O157 and Co111–O116 parted"}, {"state": "the path's end", "is": "a minimum", "energy_eV": 1.44, "lengths_Å": {"C128–C127": 2.84, "C127–Co112": 2.14, "O129–Co92": 2.17, "O129–Co112": 2.77, "O130–Co101": 2.22}, "bonded_neighbours_Å": {"Co92": "O129 2.17, C128 2.21, 9 Co at 2.43 to 2.62", "Co101": "C128 1.96, 9 Co at 2.42 to 2.51", "Co112": "C127 2.14, 9 Co at 2.38 to 2.51", "C127": "H132 1.09, H133 1.10, H131 1.10, Co111 2.11, Co112 2.14, Co110 2.24", "C128": "O130 1.24, O129 1.24, Co101 1.96, Co92 2.21", "O129": "C128 1.24, Co92 2.17", "O130": "C128 1.24"}, "bader_charges_e": {"Co92": 0.35, "Co101": 0.13, "Co112": 0.21, "C127": -0.46, "C128": 1.53, "O129": -1.21, "O130": -1.18}, "moments_muB": {"cell": 202.78, "Co92": 1.89, "Co101": 1.51, "Co112": 1.82, "C127": 0.04, "C128": -0.04, "O129": 0.01, "O130": 0.0}, "work_function_eV": 3.2, "dipole_e_Å": 1.59, "other_bonds_since_the_reactants": "Co92–C128, Co101–C128, Co107–O157, Co110–C127 and Co111–C127 formed, and Co110–O157 and Co111–O116 parted"}, {"state": "the surface after the step", "is": "a minimum", "lengths_Å": {"C127–Co112": 2.1}, "bonded_neighbours_Å": {"Co92": "9 Co at 2.37 to 2.52", "Co101": "9 Co at 2.34 to 2.44", "Co112": "C127 2.10, 9 Co at 2.37 to 2.47", "C127": "H133 1.10, H131 1.10, H132 1.11, Co112 2.10, Co110 2.19, Co111 2.22"}, "bader_charges_e": {"Co92": 0.16, "Co101": 0.0, "Co112": 0.12, "C127": -0.45}, "moments_muB": {"cell": 202.58, "Co92": 1.88, "Co101": 1.85, "Co112": 1.72, "C127": 0.03}, "work_function_eV": 2.99, "cell's_moment_by_method_muB": {"r²SCAN+rVV10": 202.6, "rev-vdW-DF2": 187.0, "optB88-vdW": 186.2, "RPBE": 189.2}, "dipole_e_Å": 1.76, "other_bonds_since_the_reactants": "Co107–O157, Co110–C127 and Co111–C127 formed, and Co110–O157 and Co111–O116 parted"}, {"state": "the leaving gas", "is": "a molecule of CO₂", "bonded_neighbours_Å": {"C128": "O130 1.16, O129 1.16", "O129": "C128 1.16", "O130": "C128 1.16"}, "bader_charges_e": {"C128": 2.34, "O129": -1.17, "O130": -1.17}, "homo_lumo_gap_eV": {"r²SCAN+rVV10": 9.0}}], "positions_Å": {"saddle 2": "Co92 7.00 10.02 12.09; Co101 4.63 9.14 12.02; Co112 5.00 11.58 12.31; C127 4.14 11.87 14.29; C128 5.26 10.38 13.75; O129 6.48 10.77 13.91; O130 4.72 9.31 14.13; H131 3.72 12.85 14.00; H132 4.85 12.10 15.08; H133 3.34 11.24 14.64", "the surface after the step": "Co92 6.96 9.98 11.99; Co101 4.68 9.14 11.88; Co110 2.86 10.73 11.98; Co111 3.29 13.13 11.98; Co112 5.17 11.53 11.96; C127 3.90 11.76 13.61; H131 3.55 12.69 14.07; H132 4.95 11.63 13.95; H133 3.35 10.93 14.07"}, "notes_on_the_results": {"doubts": ["By intermediate 1, Co107–O157 formed too. The energies include that."]}}, {"sort": "C–O scission", "equation": "C₂H₃O₂* → C₂H₃O* + O*", "reacting_bonds": {"where_the_path's_search_began": "with the C brought to a Co atom bonded to nine Co and one O, for the first molecule that was tried", "bonds_to_break": ["C156–O157"], "pairs_that_the_search_drew_together": ["C156–Co110"]}, "outcome": "One saddle was found on the path.", "doubts": ["Some of these results are doubtful; see the notes after them."], "values": [{"quantity": "energy of the highest saddle, from the surface before it", "eV": {"r²SCAN+rVV10": 1.26, "optB88-vdW": 1.11, "rev-vdW-DF2": 1.05, "RPBE": 1.52}}, {"quantity": "reaction energy with all the products on the surface, from the surface before it", "eV": {"r²SCAN+rVV10": 1.1, "optB88-vdW": 1.02, "rev-vdW-DF2": 0.98, "RPBE": 1.52}}], "states": [{"state": "the saddle", "is": "a saddle", "energy_eV": 1.26, "lengths_Å": {"C156–O157": 1.82, "C156–Co110": 1.93}, "imaginary_wavenumber_per_cm": 337, "bonded_neighbours_Å": {"Co110": "C156 1.93, O157 1.96, 9 Co at 2.40 to 2.59", "C156": "O158 1.25, C155 1.50, Co110 1.93", "O157": "Co107 1.88, Co111 1.92, Co110 1.96"}, "bader_charges_e": {"Co110": 0.22, "C156": 0.89, "O157": -0.98}, "moments_muB": {"cell": 202.63, "Co110": 1.35, "C156": -0.09, "O157": 0.15}, "work_function_eV": 3.05, "dipole_e_Å": 1.7, "other_bonds_since_the_reactants": "Co107–O157 and Co111–O157 formed, and Co105–O122 and Co111–O116 parted"}, {"state": "the path's end", "is": "a minimum", "energy_eV": 1.1, "lengths_Å": {"C156–O157": 2.35, "C156–Co110": 1.9}, "bonded_neighbours_Å": {"Co110": "C156 1.90, O157 1.93, 9 Co at 2.41 to 2.65", "C156": "O158 1.24, C155 1.50, Co110 1.90", "O157": "Co111 1.83, Co107 1.85, Co110 1.93"}, "bader_charges_e": {"Co110": 0.29, "C156": 0.74, "O157": -1.02}, "moments_muB": {"cell": 203.14, "Co110": 1.37, "C156": -0.06, "O157": 0.24}, "work_function_eV": 3.06, "dipole_e_Å": 1.7, "other_bonds_since_the_reactants": "Co107–O157 and Co111–O157 formed, and Co105–O122 and Co111–O116 parted"}], "notes_on_the_results": {"doubts": ["By the saddle, Co105–O122 parted too. The energies include that."]}}], "rates": {"about": "Rates are by transition-state theory, from each named method's energies on r²SCAN+rVV10's structures, with a value for each temperature. The spread is the range of the methods' logarithms. rev-vdW-DF2 and optB88-vdW are close kin, so their agreement shows little. Gases are ideal, with their translation, rigid rotation, symmetry number and spin. Calculated vibrations are r²SCAN+rVV10's harmonic ones, of the whole molecule and of the surface's light atoms that it engages. A small imaginary one counts as real, and any under 50 cm⁻¹ is raised to that. Estimated vibrations come from a rule of ours, which turns a gas's rigid motions into soft vibrations and is fitted to calculated ones, so their prefactors are only typical ones. On 919 calculated states, most of them outside that fit, it misses the free energy's thermal part by 12% on average (about 13-fold in a rate at 280 °C), and by far more with bulky ligands, so it's shifted to match a like calculated state where there is one. Every site is taken to cover 0.2 nm², to match the calculated one, to ignore its neighbours and to trap each molecule that strikes it while it's empty. Desorption follows from that by detailed balance. “At once” marks a constant over kT/h, about 10¹³ s⁻¹, where this theory fails and no spread is given. A reaction's rate is how fast an unreacted site is converted for good, if that were its only reaction. A product can fall back until its by-product leaves, or until a further step uses it up, which is assumed to take a second. Only the time that a site spends unreacted is counted, so a rate can exceed that step's. A layer's group that leaves as a molecule counts as lost only once it's in the gas. Tunnelling, other conformers and a weakly bound molecule's free gliding are left out, so the spread isn't the whole error. These are single steps on an ideal face, and not rates of growth.", "celsius": [150, 250, 350, 450], "reactions": [{"equation": "C₂H₃O₂* → CH₃* + CO₂", "vibrations": "estimated", "over_its_transition_state": {"log10_prefactor_per_second_at_250_C": 13.2, "arrhenius_activation_energy_eV_at_250_C": {"r²SCAN+rVV10": 2.32, "rev-vdW-DF2": 2.15, "optB88-vdW": 2.27}, "log10_rate_constant_per_second": {"r²SCAN+rVV10": [-14.3, -9.1, -5.5, -2.9], "rev-vdW-DF2": [-12.3, -7.4, -4.1, -1.7], "optB88-vdW": [-13.8, -8.6, -5.1, -2.6], "spread": [2.0, 1.7, 1.4, 1.2]}}, "log10_reverse_rate_constant_per_second": {"r²SCAN+rVV10": [1.9, 4.1, 5.6, 6.7], "rev-vdW-DF2": [3.9, 5.7, 7.0, 7.9], "optB88-vdW": [4.6, 6.3, 7.4, 8.3], "spread": [2.7, 2.2, 1.8, 1.6]}, "desorption_of_its_by_product": "at once", "log10_rate_per_site_per_second_if_it_were_the_only_reaction": {"r²SCAN+rVV10": [-14.3, -9.1, -5.5, -2.9], "rev-vdW-DF2": [-12.3, -7.4, -4.1, -1.7], "optB88-vdW": [-13.8, -8.6, -5.1, -2.6], "spread": [2.0, 1.7, 1.4, 1.2]}}, {"equation": "C₂H₃O₂* → C₂H₃O* + O*", "note": "By r²SCAN+rVV10 at 150 °C its product mostly falls back, so its rate rests on the assumed further step, and would be higher if that is quicker, as when its parts move apart on the metal or one of them desorbs.", "vibrations": "calculated and estimated", "over_its_transition_state": {"log10_prefactor_per_second_at_250_C": 13.2, "arrhenius_activation_energy_eV_at_250_C": {"r²SCAN+rVV10": 1.22, "rev-vdW-DF2": 1.0, "optB88-vdW": 1.06}, "log10_rate_constant_per_second": {"r²SCAN+rVV10": [-1.2, 1.5, 3.4, 4.8], "rev-vdW-DF2": [1.4, 3.6, 5.2, 6.3], "optB88-vdW": [0.6, 3.0, 4.7, 5.9], "spread": [2.6, 2.1, 1.8, 1.5]}}, "log10_reverse_rate_constant_per_second": {"r²SCAN+rVV10": [11.0, 11.4, 11.8, 12.0], "rev-vdW-DF2": [12.2, 12.4, 12.6, 12.7], "optB88-vdW": [11.9, 12.2, 12.4, 12.6], "spread": [1.2, 1.0, 0.8, 0.7]}, "log10_rate_of_first_reaching_its_product_per_site_per_second": {"r²SCAN+rVV10": [-1.2, 1.5, 3.4, 4.8], "rev-vdW-DF2": [1.4, 3.6, 5.2, 6.3], "optB88-vdW": [0.6, 3.0, 4.7, 5.9], "spread": [2.6, 2.1, 1.8, 1.5]}, "log10_rate_per_site_per_second_if_it_were_the_only_reaction": {"r²SCAN+rVV10": [-12.2, -9.9, -8.4, -7.2], "rev-vdW-DF2": [-10.8, -8.8, -7.4, -6.4], "optB88-vdW": [-11.3, -9.2, -7.7, -6.7], "spread": [1.4, 1.1, 1.0, 0.8]}}]}, "notes_on_the_results": {"doubts": ["In C₂H₃O₂* → C₂H₃O* + O* nothing was followed to the gas. Its products lie where the path ended, which may be far above their lowest places. So the molecule may decompose nearly as fast as it crosses that top."]}, "run_times": ["r²SCAN+rVV10 relaxation in our DFT code, with the learned potential PET-MAD choosing the steps, 3 runs (179 to 182 atoms): 748 to 1,366 s each on 32 vCPUs (AMD EPYC, Intel Xeon).", "r²SCAN+rVV10 single point in our DFT code, with a search for lower electronic states, 11 runs (179 to 182 atoms): 459 to 982 s each on 32 vCPUs (AMD EPYC, Intel Xeon).", "search for the step's paths with the learned potential PET-MAD and D3(BJ), 2 runs (182 atoms): 2,754 to 3,329 s each on 32 vCPUs (AMD EPYC).", "r²SCAN+rVV10 search for saddles and their ends in our DFT code, with the learned potential PET-MAD choosing the steps, 2 runs (182 atoms): 8,630 to 22,325 s each on 32 vCPUs (AMD EPYC).", "rev-vdW-DF2 single point in our DFT code, with a search for lower electronic states (182 atoms): 469 s on 32 vCPUs (Intel Xeon).", "optB88-vdW single point in our DFT code, with a search for lower electronic states (182 atoms): 470 s on 32 vCPUs (Intel Xeon).", "RPBE single point in our DFT code, with a search for lower electronic states (182 atoms): 237 s on 32 vCPUs (AMD EPYC).", "rev-vdW-DF2 single points on 2 structures in our DFT code, with a search for lower electronic states (182 atoms): 466 s on 32 vCPUs (AMD EPYC).", "optB88-vdW single points on 2 structures in our DFT code, with a search for lower electronic states (182 atoms): 1,154 s on 32 vCPUs (Intel Xeon).", "RPBE single points on 2 structures in our DFT code, with a search for lower electronic states (182 atoms): 505 s on 32 vCPUs (AMD EPYC).", "r²SCAN+rVV10 relaxation of a molecule in our DFT code, with the learned potential PET-MAD choosing the steps (3 atoms): 33 s on 8 vCPUs (Intel Xeon).", "r²SCAN+rVV10 single point of a molecule in our DFT code, with a search for lower electronic states (3 atoms): 19 s on 8 vCPUs (Intel Xeon).", "rev-vdW-DF2 single point of a molecule in our DFT code, with a search for lower electronic states (3 atoms): 14 s on 8 vCPUs (AMD EPYC).", "optB88-vdW single point of a molecule in our DFT code, with a search for lower electronic states (3 atoms): 13 s on 8 vCPUs (AMD EPYC).", "RPBE single point of a molecule in our DFT code, with a search for lower electronic states (3 atoms): 8 s on 8 vCPUs (AMD EPYC).", "rev-vdW-DF2 single points on 4 structures in our DFT code, with a search for lower electronic states (182 atoms): 1,168 s on 32 vCPUs (AMD EPYC).", "optB88-vdW single points on 4 structures in our DFT code, with a search for lower electronic states (182 atoms): 1,201 s on 32 vCPUs (Intel Xeon).", "RPBE single points on 4 structures in our DFT code, with a search for lower electronic states (182 atoms): 2,763 s on 32 vCPUs (Intel Xeon).", "r²SCAN+rVV10 force constants by finite differences in our DFT code, 2 runs (182 atoms): 2,618 to 2,907 s each on 32 vCPUs (AMD EPYC, Intel Xeon)."]}